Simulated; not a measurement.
{"formula": "OsP2", "space_group": "Pnnm", "property": "band gap", "method": {"name": "HSE06, without phonons or spin–orbit coupling, but for the values that name the coupling", "program": "dft"}, "notes": ["HSE06's band edges were sought on its k-mesh, at points where the ground state's bands lie at or near their edges, and where its own levels pointed to a narrower gap. So a place that symmetry doesn't fix is usually taken from those bands, and is only rough.", "The change that spin–orbit coupling makes to the gap is from HSE06 made self-consistent with it.", "Coordinates of k are in the reciprocal axes of the conventional cell."], "values": {"band_gap_eV": 1.41, "gap_type": "indirect", "valence_top_at": "near k = (0, 0.37, 0.19)", "conduction_bottom_at": "near k = (0, 0, 0.15)", "least_direct_gap_eV": 1.81, "least_direct_gap_at": "near k = (0, 0.23, 0.19)", "band_gap_with_spin_orbit_eV": 1.35, "least_direct_gap_with_spin_orbit_eV": 1.62}, "measured": ["The measured optical gap is 1.2 eV, at 300 K, by optical reflectance, on a polycrystal, taken here to be of the form with space group Pnnm (quoted by Strehlow and Cook, Journal of Physical and Chemical Reference Data, 1973).", "A measured optical gap includes the effect of vibrations, which usually narrow it, by as much as 1 eV in the widest gaps. The exciton's binding lowers it too, and only some calculations include that. It can lie above a calculated one where the gap is indirect or forbidden, or where it is read from a Tauc plot, which depends on the kind of transition that is assumed.", "Measured: band gap 1.13 eV (powder, 298 K, diffuse reflectance).", "Measured: optical gap 1.2 eV (ceramic, 298 K, approximate, sintered sample, diffuse reflectance)."], "structure": {"cell": {"a": 5.101, "b": 5.909, "c": 2.943}, "sites": [["Os", "2a", 0, 0, 0], ["P", "4g", 0.1633, 0.3729, 0]], "relaxed_in": "r²SCAN", "starting_structure": "a measured one from the Crystallography Open Database"}, "ground_state": {"method": "r²SCAN", "program": "dft", "energy_above_hull_meV_per_atom": 0, "band_gap_eV": 0.9, "band_gap_with_spin_orbit_eV": 0.87, "magnetic_order": "none"}, "notes_on_the_results": {"on_the_method": {"known_error": "In our tests on 13 compounds of Ru, Rh or Os without moments, to which it gave under 2.3 eV, HSE06's gap was always wider than the measured one, by 0.35 eV on average."}}, "run_times": {"this_property": ["HSE06 single point with band energies, 2 runs (6 atoms): 8 s (54 k-points, bands at 3 k-points) and 17 s (250 k-points, bands at 11 k-points) on 16 vCPUs.", "HSE06+SOC single point with band energies (6 atoms, 54 k-points, bands at 3 k-points): 32 s on 16 vCPUs (AMD EPYC).", "Together these used 15 vCPU-minutes."]}}